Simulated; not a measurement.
{"formula": "VFeIrAl", "space_group": "F-43m", "property": "Bader charges", "method": {"name": "r²SCAN, with Bader's analysis of the density", "program": "our DFT code", "known_error": "In our tests on over 100 crystals, our DFT code's and VASP's mean charges of an element differed by 0.01 e in the median, and by about 0.3 e at most, in perchlorates, where our DFT code's match a calculation with all the electrons."}, "notes": ["A Bader charge is not an oxidation state: in a salt it's usually smaller, and in an alloy it also counts how the atoms share the space.", "Our own script averages the atoms' charges, and gives any maximum of the density on a bond between two like atoms of a non-metal or metalloid to those atoms.", "Electrons between the atoms, as in an electride, count as an atom's unless the density has a maximum there.", "The values leave out spin–orbit coupling.", "The remaining notes are on the crystal's structure and ground state.", "r²SCAN puts the magnetic metals Cr, Fe and Co too low in energy beside many of their compounds, so one that has been made can seem unstable, most of all where that element is among its competing phases.", "r²SCAN can give a metal moments that are too large, or that the real one lacks, and can choose the wrong order."], "caution": "The crystal's structure or ground state is in some doubt; see the notes after the results.", "structure": {"cell": {"a": 5.926}, "sites": [["V", "4a", 0, 0, 0], ["Fe", "4c", 0.25, 0.25, 0.25], ["Ir", "4d", 0.75, 0.75, 0.75], ["Al", "4b", 0.5, 0.5, 0.5]], "relaxed_in": "r²SCAN", "starting_structure": "a calculated one from the Open Quantum Materials Database"}, "values": {"mean_charges_e": {"V": 1.16, "Fe": -0.37, "Ir": -2.81, "Al": 2.02}, "mean_basin_volumes_Å3": {"V": 9.2, "Fe": 13.2, "Ir": 24.4, "Al": 5.1}}, "ground_state": {"method": "r²SCAN", "program": "our DFT code", "energy_above_hull_meV_per_atom": 36, "magnetic_order": "antiferromagnetic"}, "notes_on_the_results": {"notes": ["The remaining notes are on the crystal's structure and ground state.", "In its magnetic order, a distortion strains the crystal by up to 1.1%, which is averaged out in the structure that is given."]}, "run_times": {"this_property": ["Our DFT code, r²SCAN single point with Bader charges (8 atoms, 864 k-points, spin-polarised): 1.9 min on 4 vCPUs (AMD EPYC)."]}}